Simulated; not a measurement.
{"formula": "Mg2TeSe", "space_group": "R-3m", "property": "refractive index and optical absorption", "method": {"name": "r²SCAN with spin–orbit coupling, by independent particles, with the shift that would give HSE06's gap without the coupling, and without excitons, local fields or phonons", "program": "dft", "known_error": "In our tests it missed 15 measured gaps of compounds of Tl, Pb or Bi by 0.4 eV on average, mostly too low, and eight refractive indices were 4% too high."}, "notes": ["Each transition is smeared by 0.1 eV, which limits how well an onset is placed.", "The onsets share the error of HSE06's gap. In our tests on 150 semiconductors to which it gave 1 to 4 eV, HSE06 missed the measured gap by 0.3 eV on average, and was up to about 1 eV too narrow in ionic ones.", "The remaining notes are on the crystal's structure and ground state.", "With spin–orbit coupling a gap in r²SCAN is usually too narrow, so it needn't be nearer the real one than the gap without."], "caution": "Some of these results are doubtful; see the notes after them.", "values": {"refractive_index_at_long_wavelengths": 2.62, "electronic_permittivity": 6.86, "refractive_index_at_589_nm": 2.85, "refractive_index_at_589_nm_by_polarisation": {"across c": 2.86, "along c": 2.81}, "birefringence_at_long_wavelengths": 0.014, "birefringence_at_589_nm": 0.049, "abbe_number": null, "onset_of_direct_absorption_at_1_per_μm_eV": 2.27, "onset_above_band_gap_eV": 1.38, "onset_of_direct_absorption_at_10_per_μm_eV": 3.68, "direct_absorption_at_589_nm_per_μm": 0.62, "efficiency_of_an_ideal_solar_cell_0.5_μm_thick_by_direct_absorption_percent": 5.6}, "structure": {"cell": {"a": 4.042, "c": 19.822}, "sites": [["Mg", "6c", 0, 0, 0.2445], ["Te", "3a", 0, 0, 0], ["Se", "3b", 0, 0, 0.5]], "relaxed_in": "r²SCAN", "starting_structure": "a calculated one from the Alexandria database"}, "ground_state": {"method": "r²SCAN", "program": "dft", "energy_above_hull_meV_per_atom": 76, "magnetic_order": "none"}, "notes_on_the_results": {"notes": ["Every transition is moved up by 0.14 eV, which without the coupling would make the least direct gap 2.10 eV, as in HSE06. The coupling narrows r²SCAN's least direct gap by 0.14 eV, to 1.81 eV, which the shift makes 1.96 eV. It narrows r²SCAN's band gap by 0.28 eV, and the same change turns the 1.17 eV in HSE06 into 0.89 eV.", "Direct absorption that is under 1 per μm, but can still matter in a thick piece, begins at the least direct gap of 1.96 eV.", "Some polarisation reaches 1 per μm at 2.13 eV, and at 2.53 eV all of them do, a spread of 0.40 eV. By axis, it is first reached at 2.13 eV across c and 2.53 eV along c.", "Up to 9 eV, the mean ε₂, smoothed by 0.1 eV, has peaks of 17 at 5.2 eV and 12 at 6.5 eV.", "Light of 589 nm lies above the direct gap, so the index there is the real part of a complex one, which we haven't tested and which can change fast with the wavelength. The mean index rises by 0.1530 from 656 to 486 nm, for an Abbe number of 12.1, which doesn't count, since the crystal absorbs at or near those wavelengths.", "Sunlight (AM1.5G) offers 52.1 mA/cm² above the band gap of 0.89 eV, of which a film 500 nm thick on a mirror, with no reflection at its front, absorbs 10.8 by direct transitions. With only the radiative loss of a perfect absorber with that gap, a film's efficiency would be 5.6%. With so indirect a gap a real film also absorbs with a phonon's help, as silicon does, and could be far more efficient.", "Without the coupling, by the same functional and shift, absorption would reach 1 per μm at 2.32 eV, which is 1.15 eV above its band gap of 1.17 eV; the spread between polarisations would be 0.59 eV; at 589 nm the absorption would be 0.09 per μm and the index 2.84; a film's efficiency would be 6.9%.", "The remaining notes are on the crystal's structure and ground state.", "Another structure of this formula, one from Alexandria in space group I-42d, lies 62 meV per atom below the crystal.", "Without spin–orbit coupling, a narrow gap in r²SCAN of a compound of Sb, Te, Hg or Tl can be too wide as well as too narrow."]}, "run_times": {"this_property": ["r²SCAN single point (4 atoms, 108 k-points): 5 s on 4 vCPUs (AMD EPYC).", "HSE06 single point with band energies (4 atoms, 196 k-points, bands at 1 k-point): 11 s on 16 vCPUs (AMD EPYC).", "r²SCAN+SOC single point with band energies (4 atoms, 108 k-points, with a search for the band edges over many further k-points): 6 s on 16 vCPUs (AMD EPYC).", "r²SCAN+SOC single point with independent-particle optics (4 atoms, 500 k-points, 32,000-point k-mesh for the optics, 90 bands): 4.2 min on 16 vCPUs (AMD EPYC).", "r²SCAN single point with independent-particle optics (4 atoms, 500 k-points, 32,000-point k-mesh for the optics, 45 bands): 36 s on 16 vCPUs (AMD EPYC).", "r²SCAN single point with independent-particle optics (4 atoms, 196 k-points, 45 bands, k·p interpolation between the k-points): 19 s on 4 vCPUs (AMD EPYC).", "Together these used 83 vCPU-minutes."]}}